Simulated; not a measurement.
{"formula": "Y3Sc2Al3O12", "space_group": "Ia-3d", "property": "relaxed structure and ground state", "method": {"name": "B3LYP", "program": "dft", "in_general": "The crystal is relaxed with density functional theory in a plane-wave PAW code, using B3LYP, a hybrid functional that was fitted to molecules, with a fifth of exact exchange, with spin. DFT starts from a learned potential's guess (PET-MAD or PET-OMat) where that lies near the starting structure, and from the starting structure too where the guess goes far. A few collinear magnetic orders are tried wherever a moment survives, and the relaxation keeps the starting symmetry unless such an order lowers it. All this is at 0 K, for perfectly ordered crystals, without zero-point energy, spin–orbit coupling, a Hubbard U or long-range dispersion forces. Here r²SCAN relaxes each crystal first and searches its magnetic orders. B3LYP then relaxes it again on a coarser k-mesh, and its energy is corrected to the usual mesh by the change that r²SCAN shows between the two. In HSE06, where we tested it, that leaves an error of about 2 meV per atom in an insulator, and up to 20 in a metal. Where both functionals give a crystal no moments and a gap of over 0.15 eV, and r²SCAN shows that the coarser mesh displaces its structure, that is corrected in the same way."}, "structure": {"cell": {"a": 12.412}, "sites": [["Y", "24c", 0.125, 0, 0.25], ["Sc", "16a", 0, 0, 0], ["Al", "24d", 0.375, 0, 0.25], ["O", "96h", 0.0314, 0.0558, 0.657]], "relaxed_in": "B3LYP", "starting_structure": "a calculated one from the Materials Project", "before_relaxation": {"space_group": "Ia-3d", "cell": {"a": 12.447}, "sites": [["Y", "24c", 0.125, 0, 0.25], ["Sc", "16a", 0, 0, 0], ["Al", "24d", 0.375, 0, 0.25], ["O", "96h", 0.0313, 0.0565, 0.6568]]}}, "values": {"volume_Å3_per_atom": 11.95, "density_g_per_cm3": 4.37, "formation_energy_eV_per_atom": -3.79, "band_gap_eV": 6.38, "least_direct_gap_eV": 6.38, "magnetic_order": "none"}, "notes_on_the_results": {"notes": ["Relaxed Y₃Sc₂Al₃O₁₂: space group Ia-3d, 80 atoms in the primitive cell, 11.95 Å³ per atom, 4.37 g/cm³", "Neighbours: Y has 8 O (4 at 2.36 and 4 at 2.47 Å). Sc has 6 O at 2.10 Å [ScO₆ octahedron, angles 86 to 94°]. Al has 4 O at 1.78 Å [AlO₄ tetrahedron, angles 98 to 115°]. O has 1 Al at 1.78 Å, 1 Sc at 2.10 Å (Al–O–Sc 126°) and 2 Y at 2.36 and 2.47 Å. The shortest Y–Al distance is 3.10 Å, Y–Sc 3.47 Å, Sc–Al 3.47 Å, Y–Y 3.80 Å and Al–Al 3.80 Å.", "Formation energy: −3.790 eV per atom, from hcp Y (space group P6_3/mmc, antiferromagnetic in the lowest state that our search found in B3LYP, unlike the real metal), hcp Sc (space group P6_3/mmc, ferromagnetic in the lowest state that our search found in B3LYP, unlike the real metal), fcc Al (space group Fm-3m) and O₂ molecules.", "Magnetism: no moments.", "r²SCAN had relaxed the crystal to 11.72 Å³ per atom.", "Band gap (B3LYP): 6.38 eV, direct, at Γ. On this structure r²SCAN's gap is 4.87 eV, and direct."]}, "run_times": {"this_calculation": ["The learned potential PET-MAD, first guess at the structure, which DFT may not use (80 atoms): 20 s on 4 vCPUs (AMD EPYC).", "r²SCAN single point, 3 runs (80 atoms): from 16 s to 23 s (both of those: 4×4×4 k-mesh) on 16 vCPUs (AMD EPYC), summing to 60 s.", "r²SCAN single point (80 atoms, 2×2×2 k-mesh): 21 s on 4 vCPUs (AMD EPYC).", "r²SCAN relaxation (80 atoms, 3×3×3 k-mesh, 5 steps): 21 s on 16 vCPUs (AMD EPYC).", "B3LYP relaxation (80 atoms, 2×2×2 k-mesh, 5 steps): 1.9 min on 32 vCPUs (AMD EPYC).", "r²SCAN single point with band energies, 2 runs (80 atoms, 3×3×3 k-mesh): 12 s (bands at 2 k-points) and 22 s (bands at 8 k-points) on 16 vCPUs (AMD EPYC).", "B3LYP single point (80 atoms, 2×2×2 k-mesh): 28 s on 32 vCPUs (Intel Xeon).", "Together these used 1.8 vCPU-hours."]}}